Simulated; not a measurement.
{"formula": "Ni2PdPt", "space_group": "Pmmm", "property": "magnetocrystalline anisotropy and orbital moments", "method": {"name": "r²SCAN with spin–orbit coupling, in the projected form, by second variation, summed by tetrahedra", "program": "dft", "known_error": "On 20 ferromagnetic metals in our tests, given their measured structures and orders, it had the measured easy direction for 16 and the anisotropy constant within a factor of two for 10, but another order can reverse its sign. r²SCAN has no unique form for spins that can tilt. On 60 random magnets with small cells, in the DFT code but with smearing, older PAW data and coarser k-meshes, the spin–orbit part in its multicollinear form, which we trust less, differed from the projected form's by a median of 21%, and had the other sign for 6. In the projected form, second variation came within 10% of self-consistent runs for 56 of the 58 of those that had both."}, "notes": ["These values belong to the calculated collinear order, which may well not be the real one, and another order would have others.", "The anisotropy field is 2K/M, the magnetic hardness is √(K/μ₀M²), and the bound on the energy product is for a coercivity as large as that field.", "With so heavy an element, second variation can be a third off a self-consistent result.", "An element's sites are numbered as they come in the structure.", "The remaining notes are on the crystal's structure and ground state.", "r²SCAN can give a metal moments that are too large, or that the real one lacks, and can choose the wrong order."], "values": {"anisotropy_constant_MJ_per_m3": 2.07, "anisotropy_energy_meV_per_magnetic_atom": 0.34, "easy_axis": "c", "hard_axis": "b", "direction_is_clear_of_the_k_point_error": true, "anisotropy_field_T": 9.1, "magnetic_hardness_parameter": 2.81, "bound_on_the_energy_product_kJ_per_m3": 65, "spin_magnetisation_T": 0.57, "orbital_moments_μB": {"spins along c": {"Ni": 0.041, "Pd": 0.035, "Pt": 0.119}, "spins along a": {"Ni": 0.044, "Pd": 0.01, "Pt": 0.147}}}, "structure": {"cell": {"a": 2.696, "b": 3.568, "c": 5.411}, "sites": [["Ni", "2q", 0, 0, 0.2532], ["Pd", "1f", 0.5, 0.5, 0], ["Pt", "1h", 0.5, 0.5, 0.5]], "relaxed_in": "r²SCAN", "starting_structure": "a calculated one from the Alexandria database"}, "ground_state": {"method": "r²SCAN", "program": "dft", "energy_above_hull_meV_per_atom": 27, "magnetic_order": "ferromagnetic"}, "notes_on_the_results": {"notes": ["Spin–orbit coupling is added to the collinear state by second variation. In r²SCAN the spin moments within atomic spheres are Ni 0.98, Pd 0.34, Pt 0.43 μB. The magnetic atoms are taken to be those of Ni.", "The easiest direction is c. Spins along a cost 0.336 meV per magnetic atom more, and along b, the hardest, 0.502. The barrier between the first two is K = 2.07 MJ/m³, to within about 0.17 from the k-points and how they are summed.", "In meV per magnetic atom, the energy along a less that along c is made of +0.331 from spin–orbit coupling in second variation with smearing, +0.005 from removing the smearing and +0.000 from the dipolar fields between the atoms (without a sample's shape). Half the change in each element's spin–orbit energy is Ni −0.096, Pd −0.106, Pt +0.609. That splits what two elements cause together equally between them, and would add up to the first part if second order were exact.", "Orbital moments are means over a site's atoms, projected on orthogonalised (Löwdin) atomic orbitals, in second variation, and positive where parallel to the atom's spin.", "The dipolar part is summed over the spin density of the run without spin–orbit coupling. It leaves out each atom's field on itself, taking an atom to be all the points that lie nearest to it.", "In its projected form, r²SCAN sees the spin density only along the direction that is being tested, so a tilt of the spins away from that direction has no exchange field.", "The finest k-mesh has 11,664 points. The directions' energies are summed on it by tetrahedra, which have no smearing but converge more slowly with the k-mesh. The density, the spin and orbital moments and the elements' shares have a Gaussian smearing of 0.1 eV. The PAW data and the cutoff, of 627 eV, are the defaults of the DFT code.", "The anisotropy is for 0 K, and includes the dipolar energy. We haven't tested the orbital moments against measurements. The anisotropy belongs to the distorted crystal, and can be quite different in space group P4/mmm, with which the relaxation began.", "The remaining notes are on the crystal's structure and ground state.", "The crystal's relaxation began in space group P4/mmm with 4 atoms in the primitive cell, and didn't keep that symmetry."]}, "run_times": {"this_property": ["r²SCAN single point (8 atoms, 432 k-points, spin-polarised): 21 s on 8 vCPUs (Intel Xeon).", "NumPy and SciPy, dipolar sum over the spin density: 2 s on 8 vCPUs (Intel Xeon).", "r²SCAN single point with force-theorem magnetic anisotropy, continued from the converged state, 2 runs (8 atoms, 432 k-points, spin-polarised): 3.2 min (3,456-point k-mesh for the non-self-consistent bands) and 6.8 min (11,664-point k-mesh for the non-self-consistent bands) on 8 vCPUs (Intel Xeon).", "Together these used 84 vCPU-minutes."]}}